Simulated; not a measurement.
{"title": "HF splitting its H–F bond, from starts over TiF and O, on bare anatase TiO₂(001) (after 1 HF)", "sort": "a cation's further halogenation", "process": "chemical etching, by neutral molecules or atoms in a vacuum, with no ions, light or solvent", "equation": "*TiF + HF(g) → *TiF–F + H (on 1 OH)", "notation": "A star marks an atom that is bound to the rest of the solid, a dot a dangling bond, and (g) one molecule or atom in the gas. A cation is written with every halogen that touches it, shared ones included, and without its other anions, so that isn't its valence.", "surface": "bare anatase TiO₂(001). The surface had already been through *Ti + *O + HF(g) → *Ti–F + *O–H. Each earlier step gave the lowest such product that a search found, whatever its barrier.", "molecules": ["HF, hydrogen fluoride"], "series": [{"series": "A molecule parts over two of the surface's atoms (the etchant: HF; the proton's relay: none; the earlier steps: 1 × HF on one cation; the atoms to which its halves are drawn: a cation and O)", "what_changes": "the surface and its site", "here": "bare anatase TiO₂(001); Ti and O"}, {"series": "A molecule parts over two of the surface's atoms (the etchant: HF; the proton's relay: none; the surface: bare anatase TiO₂(001); the atoms to which its halves are drawn: Ti and O; the earlier steps' gas: HF)", "what_changes": "the number of earlier steps on that atom", "here": "1"}, {"series": "A molecule parts over two of the surface's atoms (the etchant: HX; the proton's relay: none; the surface: bare anatase TiO₂(001); the earlier steps: 1 × HX on one Ti; the atoms to which its halves are drawn: Ti and O)", "what_changes": "the halogen X", "here": "F"}], "method": {"slab": "The slab was cut from the bulk crystal, with 4 trilayers, of which the lowest 2 are held. Its back is bare and relaxed. For this record DFT relaxed all but the 54 held atoms of the slab's 110 (Ti₃₆HO₇₂F), in a periodic cell of 11.33 by 11.33 Å at 90° (1.28 nm²) that is 25 Å high.", "dft": "Plane-wave PAW DFT, with a cutoff of 570 eV (around which the plane waves fade out), a 2×2 mesh of k-points shifted from Γ by 0.5 and 0.5 of a step, Gaussian smearing of 0.01 eV and a dipole correction. Each gas is one molecule in a box, at the same cutoff. Structures were converged on r²SCAN+rVV10's own forces, to 0.03 eV/Å unless a doubt says otherwise, by our optimiser, in which a learned potential only chooses the next point. Each energy is then a single point with a search for lower electronic states, magnetic ones included. The values in HSE06-D3(BJ), rev-vdW-DF2, RPBE and ωB97M-V are such single points on r²SCAN+rVV10's structures, and not those methods' own minima or saddles. RPBE has no dispersion term, so can put a state that dispersion binds, as it does a large adsorbed molecule, far too high.", "search": "Paths were searched with the potential PET-MAD (PET-MAD-S 1.6, learned from r²SCAN without spin), with D3(BJ) added. From 6 choices of reacting atoms it relaxed 105 poses with the bonds half made, tried to climb from 16 of them to saddles, and drove the bonds from 10 other starts, and found 16 paths, repeats included. The choices were of these sorts: over two bonded atoms; over two atoms that aren't bonded. 3 of the lowest paths were then tried in DFT. The record gives one that runs downhill from the gas if there is one, and otherwise the lowest, preferring those without side reactions. Each saddle has a negative curvature in DFT, and was followed down on both sides. A lower path, or another reaction altogether, may exist. Any barrier between the gas and the path's start wasn't searched for in DFT. Beside those counts, a second search from 33 new starts, with another learned potential, offered DFT two further paths. The path that is given came from it.", "zero_point_terms": "They are harmonic, from the vibrations of 11 atoms at and around the reacting bonds, with all the others held.", "warnings": "The optimiser's points go through the program's interface for dynamics, which can warn of a trajectory's energy whenever the search jumps to an unrelated structure. A real change of electronic state at a given structure shows against its single point, and is then listed as a doubt."}, "known_errors": ["This sort of step hasn't been checked against measurements. Where 17 saddles from the same search were set against experiments, mostly for small molecules on silicon and metals, r²SCAN+rVV10's energy from the gas was off by 0.38 eV on average (70% of their mean size), and too low in 16.", "In a random 44 steps with a whole barrier, a harder search from another seed moved that by a mean 0.04 eV (3%), and lowered no highest saddle by over 0.05 eV, but in two it found only a barrier 0.3 or 0.5 eV (5 or 48%) higher. Of eight with a partial or stray path, it lowered one by 1.05 eV (75% of those barriers' mean). Of 11 with no barrier, it gave a saddle in one. ", "Energies are electronic ones, extrapolated to no smearing, with no zero-point, thermal or entropy terms and no spin–orbit coupling. They hold for this slab and coverage, and the slab's size wasn't varied for this case.", "A surface that earlier steps prepared may not be in its lowest form. "], "doubts": ["This slab is the plain cut, which leaves out any reconstruction of the real clean face. An adsorbate can open its strained Ti–O–Ti bridges.", "Some of these results are doubtful; see the notes after them."], "reacting_bonds": {"mechanism_searched": "The molecule's F goes to Ti. Its H is drawn towards O, but may end elsewhere.", "site_and_mechanism": "over two bonded atoms", "bonds_to_form": ["Ti91–F111"], "bonds_to_break": ["F111–H112"], "pairs_that_the_search_drew_together": ["O88–H112"], "bonds_free_to_break_or_stay": ["Ti91–O88"]}, "outcome": "One saddle was found on the path.", "values": [{"quantity": "barrier", "definition": "The energy of the saddle less that of the path's start.", "eV": {"r²SCAN+rVV10": 0.88, "HSE06-D3(BJ)": 0.96, "rev-vdW-DF2": 0.87, "RPBE": 0.88, "ωB97M-V": 0.91}, "agreement": "The slab's 4 methods with dispersion span 0.09 eV, or 10% of r²SCAN+rVV10's value.", "zero_point_term_to_add_eV": {"r²SCAN+rVV10": -0.02}}, {"quantity": "saddle's energy from the gas", "definition": "The energy of the saddle less that of the reactants apart. It's negative where the saddle lies below the gas's level.", "eV": {"r²SCAN+rVV10": 0.11, "HSE06-D3(BJ)": 0.32, "rev-vdW-DF2": 0.27, "RPBE": 0.66, "ωB97M-V": 0.2}, "agreement": "The slab's 4 methods with dispersion agree on the sign, and span 0.21 eV, or 191% of r²SCAN+rVV10's value. RPBE, without dispersion, has the same sign as r²SCAN+rVV10.", "zero_point_term_to_add_eV": {"r²SCAN+rVV10": 0.06}}, {"quantity": "reverse barrier", "definition": "The energy of the saddle less that of the path's end.", "eV": {"r²SCAN+rVV10": 1.14, "HSE06-D3(BJ)": 1.02, "rev-vdW-DF2": 1.06, "RPBE": 0.84, "ωB97M-V": 1.12}, "agreement": "The slab's 4 methods with dispersion span 0.12 eV, or 11% of r²SCAN+rVV10's value.", "zero_point_term_to_add_eV": {"r²SCAN+rVV10": -0.04}}, {"quantity": "adsorption energy", "definition": "The energy of the path's start less that of the reactants apart. It's negative where the gas binds, before it reacts. Only places near the reacting sites were searched.", "eV": {"HSE06-D3(BJ)": -0.64, "rev-vdW-DF2": -0.6, "RPBE": -0.22, "ωB97M-V": -0.71}, "zero_point_term_to_add_eV": {"r²SCAN+rVV10": 0.08}}, {"quantity": "reaction energy", "definition": "The energy of the path's end less that of the reactants apart. It's negative where the step releases energy. The product is the minimum in which this path ends, and may not be the lowest.", "eV": {"r²SCAN+rVV10": -1.02, "HSE06-D3(BJ)": -0.7, "rev-vdW-DF2": -0.79, "RPBE": -0.18, "ωB97M-V": -0.92}, "agreement": "The slab's 4 methods with dispersion agree on the sign, and span 0.32 eV, or 31% of r²SCAN+rVV10's value. RPBE, without dispersion, has the same sign as r²SCAN+rVV10.", "zero_point_term_to_add_eV": {"r²SCAN+rVV10": 0.11}}, {"quantity": "reaction energy to the lowest product found", "definition": "The energy of the same bond's splitting, to the lowest product of a separate search over sites and conformers, which a learned potential proposed and DFT relaxed. No path to that product was calculated. This case's series take this value. Its route or site: over two bonded atoms. In it Ti91 is bonded to F111, O88, F109, O82, O100 and O73; O100 is bonded to H112, Ti93 and Ti91; F111 is bonded to Ti91; H112 is bonded to O100. The lowest product also has Ti92–F109 formed, which its energy includes.", "eV": {"r²SCAN+rVV10": -1.07, "rev-vdW-DF2": -0.78, "RPBE": -0.15, "ωB97M-V": -0.99}}], "rate_constants": {"about": "log₁₀ of rates in s⁻¹ over one saddle at one site, by harmonic transition-state theory. Each takes its method's energies, and r²SCAN+rVV10's quantum vibrations of the atoms that the zero-point terms cover, with those under 50 cm⁻¹ raised to that. The spread is that of the methods with dispersion. It isn't the whole error, since tunnelling, other paths, anharmonic motion and the other atoms' entropy are left out. None is given where a barrier is too low for the theory, or from a molecule that the method binds by under 3kT. They haven't been checked against measurements, and aren't rates of growth or etching.", "tables": [{"of": "From the gas over the saddle. It's for a free site and an ideal gas at 1 Torr, and holds while adsorbed molecules mostly desorb again. None is given where they would mostly fill the site.", "rates": [{"celsius": 25, "log10_per_second": {"r²SCAN+rVV10": null, "HSE06-D3(BJ)": -3.2, "rev-vdW-DF2": -2.4, "RPBE": -8.9, "ωB97M-V": null}}, {"celsius": 250, "log10_per_second": {"r²SCAN+rVV10": 1.5, "HSE06-D3(BJ)": -0.5, "rev-vdW-DF2": 0.0, "RPBE": -3.7, "ωB97M-V": 0.7}, "spread_in_decades": 2.0}, {"celsius": 600, "log10_per_second": {"r²SCAN+rVV10": 2.3, "HSE06-D3(BJ)": 1.1, "rev-vdW-DF2": 1.4, "RPBE": -0.9, "ωB97M-V": 1.8}, "spread_in_decades": 1.2}]}, {"of": "From the path's start over the saddle. The molecule can desorb instead, so this doesn't rank gases by how readily they react.", "rates": [{"celsius": 25, "log10_per_second": {"r²SCAN+rVV10": -1.5, "HSE06-D3(BJ)": -3.0, "rev-vdW-DF2": -1.4, "RPBE": -1.5, "ωB97M-V": -2.1}, "spread_in_decades": 1.6}, {"celsius": 250, "log10_per_second": {"r²SCAN+rVV10": 5.0, "HSE06-D3(BJ)": 4.1, "rev-vdW-DF2": 5.0, "RPBE": 5.0, "ωB97M-V": 4.6}, "spread_in_decades": 0.9}, {"celsius": 600, "log10_per_second": {"r²SCAN+rVV10": 8.4, "HSE06-D3(BJ)": 7.9, "rev-vdW-DF2": 8.4, "RPBE": null, "ωB97M-V": 8.2}, "spread_in_decades": 0.5}]}, {"of": "Backwards from the path's end over the saddle.", "rates": [{"celsius": 25, "log10_per_second": {"r²SCAN+rVV10": -5.6, "HSE06-D3(BJ)": -3.6, "rev-vdW-DF2": -4.3, "RPBE": -0.5, "ωB97M-V": -5.3}, "spread_in_decades": 2.0}, {"celsius": 250, "log10_per_second": {"r²SCAN+rVV10": 2.6, "HSE06-D3(BJ)": 3.7, "rev-vdW-DF2": 3.3, "RPBE": 5.5, "ωB97M-V": 2.8}, "spread_in_decades": 1.1}, {"celsius": 600, "log10_per_second": {"r²SCAN+rVV10": 7.0, "HSE06-D3(BJ)": 7.6, "rev-vdW-DF2": 7.4, "RPBE": 8.7, "ωB97M-V": 7.1}, "spread_in_decades": 0.6}]}]}, "states": {"about": "All of these are r²SCAN+rVV10's, unless a key names another method. An atom's number is its place in the cell, and a bonded neighbour is any atom within about 1.3 times the sum of the covalent radii, which at a saddle can be a mere contact. Energies count from the surface before the step, with any arriving gas far away. An imaginary wavenumber is from DFT's curvature along a direction that the optimiser's model gave, so its size is a lower limit. Stiff vibrations are the harmonic ones above 1300 cm⁻¹, of the atoms around the reacting bonds alone. A slab's gap and edges are those of the whole thin slab at its k-points, surface states and underside included, so they aren't the material's own. Those points omit Γ, so they can overstate even the slab's gap, and serve only to compare states. Where a molecule has no bound empty level, its LUMO is a state of its box. The dipole is the whole cell's, and is positive where its positive end is on top.", "in_order": [{"state": "the surface before the step", "is": "a minimum", "lengths_Å": {"Ti91–O88": 1.93}, "bonded_neighbours_Å": {"O88": "Ti91 1.93, Ti97 1.97, Ti70 1.98", "Ti91": "O100 1.76, O88 1.93, O82 1.93, O73 2.02, F109 1.81"}, "bader_charges_e": {"O88": -1.21, "Ti91": 2.34}, "gap_eV": {"r²SCAN+rVV10": 2.63, "HSE06-D3(BJ)": 3.78}, "band_edges_from_the_vacuum_eV": {"r²SCAN+rVV10": {"highest_filled": -7.3, "lowest_empty": -4.67}, "HSE06-D3(BJ)": {"highest_filled": -8.02, "lowest_empty": -4.24}}, "dipole_e_Å": -0.32}, {"state": "the arriving gas", "is": "a molecule of HF", "lengths_Å": {"F111–H112": 0.92}, "stiff_vibrations_per_cm": [4095], "bonded_neighbours_Å": {"F111": "H112 0.92", "H112": "F111 0.92"}, "bader_charges_e": {"F111": -0.72, "H112": 0.72}, "homo_lumo_gap_eV": {"r²SCAN+rVV10": 9.73, "HSE06-D3(BJ)": 10.74}}, {"state": "the path's start", "is": "a minimum", "lengths_Å": {"Ti91–F111": 3.5, "F111–H112": 0.97, "O88–H112": 2.38, "Ti91–O88": 1.94}, "stiff_vibrations_per_cm": [3162], "bonded_neighbours_Å": {"O88": "Ti91 1.94, Ti70 1.94, Ti97 1.97", "Ti91": "O100 1.75, O82 1.90, O88 1.94, O73 1.98, F109 1.90", "F111": "H112 0.97, Ti97 2.21", "H112": "F111 0.97"}, "bader_charges_e": {"O88": -1.2, "Ti91": 2.32, "sum over the atoms from the gas": 0.0}, "gap_eV": {"r²SCAN+rVV10": 2.63, "HSE06-D3(BJ)": 3.78}, "dipole_e_Å": -0.28, "other_bonds_since_the_reactants": "Ti97–F111 formed"}, {"state": "the saddle", "is": "a saddle", "energy_eV": 0.11, "lengths_Å": {"Ti91–F111": 2.59, "F111–H112": 0.94, "O88–H112": 2.62, "Ti91–O88": 1.92}, "angles_deg": {"H112–F111–Ti91": 79, "O88–Ti91–F111": 73}, "imaginary_wavenumber_per_cm": 75, "stiff_vibrations_per_cm": [3744], "bonded_neighbours_Å": {"O88": "Ti91 1.92, Ti70 1.94, Ti97 1.94", "Ti91": "O100 1.80, O73 1.90, O88 1.92, O82 1.92, F109 1.91", "F111": "H112 0.94", "H112": "F111 0.94"}, "bader_charges_e": {"O88": -1.18, "Ti91": 2.35, "H112": 0.74, "sum over the atoms from the gas": -0.01}, "gap_eV": {"r²SCAN+rVV10": 2.62, "HSE06-D3(BJ)": 3.77}, "dipole_e_Å": -0.25}, {"state": "the path's end", "is": "a minimum", "energy_eV": -1.02, "lengths_Å": {"Ti91–F111": 1.84, "F111–H112": 1.8, "O88–H112": 3.73, "Ti91–O88": 1.94}, "stiff_vibrations_per_cm": [1342, 3409], "bonded_neighbours_Å": {"O88": "Ti97 1.94, Ti91 1.94, Ti70 1.97", "Ti91": "O100 1.79, O82 1.94, O88 1.94, O73 2.09, F111 1.84, F109 2.23", "F111": "Ti91 1.84", "H112": "O101 0.98"}, "bader_charges_e": {"O88": -1.19, "Ti91": 2.39, "F111": -0.69, "H112": 0.68, "sum over the atoms from the gas": -0.02}, "gap_eV": {"r²SCAN+rVV10": 2.62, "HSE06-D3(BJ)": 3.77}, "dipole_e_Å": 0.21, "other_bonds_since_the_reactants": "Ti92–F109 and O101–H112 formed, and Ti91–F109 parted"}]}, "structures": {"about": "Positions in Å of the reacting groups and the atoms that hold them, with the vacuum along +z. The minima and saddles are r²SCAN+rVV10's. The slab is periodic in its plane, so two bonded atoms may be printed a cell apart.", "the path's start": "Ti70 9.43 1.86 11.28; O73 11.33 1.64 11.68; O82 13.13 1.99 13.30; O88 9.48 1.92 13.22; Ti91 11.33 1.51 13.65; Ti97 7.58 1.74 13.71; O100 11.33 -0.14 14.22; O101 11.32 5.09 15.18; F109 10.97 2.43 15.28; F111 8.52 2.01 15.68; H112 9.46 2.24 15.58", "the saddle": "Ti70 9.41 1.86 11.26; O73 11.31 1.66 11.66; O82 13.18 1.91 13.23; O88 9.43 1.91 13.19; Ti91 11.30 1.67 13.56; Ti97 7.53 1.77 13.60; O100 11.33 -0.01 14.20; O101 11.45 5.61 15.56; F109 11.31 3.50 14.12; F111 10.14 2.16 15.82; H112 10.18 3.02 15.44", "the path's end": "Ti70 9.48 1.86 11.29; O73 11.32 1.70 11.67; O82 13.18 1.90 13.26; O88 9.46 1.90 13.26; Ti91 11.32 1.66 13.75; Ti97 7.55 1.74 13.59; O100 11.32 -0.11 14.09; O101 11.34 5.10 15.56; F109 11.32 3.87 13.47; F111 11.31 2.33 15.47; H112 11.31 4.12 15.61"}, "notes_on_the_results": {"doubts": ["Another proposed path, which might be lower, came to nothing in DFT. It reacted in another way first.", "One of the potential's lowest adsorbed complexes reacted as DFT relaxed it, by this step or another, so there may be a way with no barrier."]}, "run_times": ["search for the lowest product with the learned potential PET-MAD and D3(BJ), 2 runs (110 to 112 atoms): 462 to 560 s each on 16 vCPUs (AMD EPYC, Intel Xeon).", "r²SCAN+rVV10 relaxation, with the learned potential PET-MAD choosing the steps, 8 runs (108 to 112 atoms): 71 to 802 s each on 16 vCPUs (AMD EPYC, AMD EPYC 9755, Intel Xeon).", "r²SCAN+rVV10 single point, with a search for lower electronic states, 11 runs (108 to 112 atoms): 208 to 691 s each on 16 vCPUs (AMD EPYC, Intel Xeon, Intel Xeon 6975P-C).", "r²SCAN+rVV10 relaxation of a molecule in the DFT code, with the learned potential PET-MAD choosing the steps (2 atoms): 11 s on 8 vCPUs (AMD EPYC).", "r²SCAN+rVV10 single point of a molecule in the DFT code, with a search for lower electronic states (2 atoms): 17 s on 8 vCPUs (AMD EPYC).", "relaxations with the learned potential PET-MAD and D3(BJ) (110 atoms): 391 s on 8 vCPUs (AMD EPYC).", "search for the step's paths with the learned potential PET-MAD and D3(BJ) (112 atoms): 2,672 s on 16 vCPUs (AMD EPYC).", "starts for a second search with the learned potential PET-MAD and D3(BJ) (112 atoms): 393 s on 8 vCPUs (AMD EPYC).", "searches for saddles and their ends with a learned potential, and not DFT (112 atoms): 43 s on one shared H100.", "single points on a second search's paths with the learned potential PET-MAD and D3(BJ) (112 atoms): 112 s on 4 vCPUs (Intel Xeon).", "r²SCAN+rVV10 search for saddles and their ends in the DFT code, with the learned potential PET-MAD choosing the steps (112 atoms): 4,010 s on 16 vCPUs (AMD EPYC).", "rev-vdW-DF2 single point, with a search for lower electronic states, 2 runs (110 to 112 atoms): 235 to 859 s each on 16 vCPUs (Intel Xeon).", "RPBE single point, with a search for lower electronic states, 2 runs (110 to 112 atoms): 250 to 285 s each on 16 vCPUs (Intel Xeon).", "HSE06-D3(BJ) single point, with a search for lower electronic states, 2 runs (110 to 112 atoms): 34 s each on one H100.", "ωB97M-V single point, with a search for lower electronic states, 2 runs (110 to 112 atoms): 103 to 105 s each on one H100.", "rev-vdW-DF2 single point of a molecule in the DFT code, with a search for lower electronic states (2 atoms): 9 s on 8 vCPUs (AMD EPYC).", "RPBE single point of a molecule in the DFT code, with a search for lower electronic states (2 atoms): 6 s on 8 vCPUs (AMD EPYC).", "HSE06-D3(BJ) single point of a molecule in the DFT code, with a search for lower electronic states (2 atoms): 12 s on 8 vCPUs (AMD EPYC).", "ωB97M-V single point of a molecule in the DFT code, with a search for lower electronic states (2 atoms): 30 s on 8 vCPUs (AMD EPYC).", "rev-vdW-DF2 single points on 3 structures in the DFT code, with a search for lower electronic states (112 atoms): 524 s on 16 vCPUs (AMD EPYC).", "RPBE single points on 3 structures in the DFT code, with a search for lower electronic states (112 atoms): 309 s on 16 vCPUs (AMD EPYC).", "HSE06-D3(BJ) single points on 3 structures in the DFT code, with a search for lower electronic states (112 atoms): 101 s on one H100.", "ωB97M-V single points on 3 structures in the DFT code, with a search for lower electronic states (112 atoms): 301 s on one H100.", "r²SCAN+rVV10 force constants by finite differences in the DFT code, 4 runs (110 to 112 atoms): 1,893 to 2,879 s each on 16 vCPUs (AMD EPYC 9755).", "r²SCAN+rVV10 force constants by finite differences in the DFT code (2 atoms): 25 s on 8 vCPUs (AMD EPYC)."]}